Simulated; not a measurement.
{"formula": "AgScCr2O8", "space_group": "I-4m2", "property": "electronic permittivity and Born charges", "method": {"name": "HSE06 perturbation theory, with the ions held, on the structure from r²SCAN", "program": "dft", "known_error": "In our tests of HSE06 on 19 crystals without moments, the electronic permittivity was typically 2% from the measured one, and at worst 35% too low."}, "notes": ["The indices and the reflectance, at normal incidence, hold well below the gap and above the vibrations, and the polarisability is by Clausius and Mossotti's relation. A single permittivity is a mean over directions, and the single index and the reflectance follow from the mean electronic permittivity. The principal indices are listed lowest first, and the birefringence is their spread.", "Tensors have x along a and y in the plane of a and b, and a Born tensor is that of the atom at its site's listed position, with a row for each direction of the field. An element's sites are numbered in the structure's order.", "The structure's stability wasn't tested in HSE06."], "caution": "Some of these results are doubtful; see the notes after them.", "structure": {"cell": {"a": 6.974, "c": 6.085}, "sites": [["Ag", "2a", 0, 0, 0], ["Sc", "2c", 0, 0.5, 0.25], ["Cr", "2b", 0, 0, 0.5], ["Cr", "2d", 0, 0.5, 0.75], ["O", "8i", 0.1965, 0, 0.6505], ["O", "8i", 0.3209, 0, 0.0729]], "relaxed_in": "r²SCAN", "starting_structure": "a calculated one from the Alexandria database"}, "values": {"electronic_permittivity": 4.89, "refractive_index": 2.21, "principal_refractive_indices": [2.175, 2.175, 2.283], "birefringence": 0.108, "reflectance_below_the_gap": 0.142, "electronic_polarisability_Å3_per_formula_unit": 19.9, "electronic_permittivity_tensor": [[4.73, 0, 0], [0, 4.73, 0], [0, 0, 5.21]], "born_charges_e": [{"site": "Ag", "mean": 1.13, "tensor": [[0.95, 0, 0], [0, 0.95, 0], [0, 0, 1.48]]}, {"site": "Sc", "mean": 4.99, "tensor": [[4.46, 0, 0], [0, 4.46, 0], [0, 0, 6.04]]}, {"site": "Cr1", "mean": 3.97, "tensor": [[4.25, 0, 0], [0, 4.25, 0], [0, 0, 3.43]]}, {"site": "Cr2", "mean": 3.82, "tensor": [[3.12, 0, 0], [0, 3.12, 0], [0, 0, 5.22]]}, {"site": "O1", "mean": -1.87, "tensor": [[-3.43, 0, -1.55], [0, -0.56, 0], [-1.41, 0, -1.62]]}, {"site": "O2", "mean": -1.61, "tensor": [[-1.72, 0, -1.09], [0, -0.68, 0], [-0.94, 0, -2.42]]}]}, "ground_state": {"method": "r²SCAN", "program": "dft", "energy_above_hull_meV_per_atom": 35, "magnetic_order": "none"}, "notes_on_the_results": {"notes": ["Where the gap without exact exchange is narrow or closed, as it is here, HSE06's electronic permittivity can be far off.", "The remaining notes are on the crystal's structure and ground state.", "At its size, the gap in r²SCAN is typically 20 to 40% too narrow, by our tests, and can be under half the real one."]}, "run_times": {"this_property": ["HSE06 single point (12 atoms, 4×4×4 k-mesh): 25 s on 16 vCPUs (Intel Xeon).", "HSE06 DFPT permittivity and Born charges with their ground state (12 atoms, 4×4×4 k-mesh, further k-points of its own for the field's response): 2.3 min on 16 vCPUs (Intel Xeon).", "Together these used 44 vCPU-minutes."]}}